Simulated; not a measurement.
{"formula": "Ta6RuRh5", "space_group": "Immm", "property": "optical response and colour of a metal", "method": {"name": "r²SCAN", "program": "dft", "known_error": "In our tests on 21 metals, its reflectance near 633 nm missed the measured one by 4 percentage points in the median, but by 19 to 28 in copper, TiN and AuAl₂, and in an earlier test by 38 in VN."}, "notes": ["The spectrum is that of independent particles, without local fields or spin–orbit coupling. The free electrons' damping isn't calculated, but taken as 0.1 eV. The transitions between bands are smeared by 0.1 eV, and their lifetimes, which would smooth peaks and dips, are left out.", "A reflectance is a flat surface's at normal incidence, and the colour is that of its mirror reflection in daylight. They and ε are means over polarisations. The film is free-standing and has that mean ε, and the sunlight is AM1.5G. The sphere is far smaller than the wavelength, and a value for a range is a mean over photon energy. The dip is the lowest clear local minimum from 390 to 750 nm, and its place is only rough.", "The lowest plasmon is taken as the first energy at which ε₁ rises through zero with an ε₂ under 2, or under 5 if that zero is sharp. The strongest peak of energy loss can lie far higher. Over 8 eV ε₁ often grazes zero, so the plasmon can be many eV wide, and another zero could have counted. Its energy hasn't been tested against measurement."], "structure": {"cell": {"a": 4.076, "b": 7.546, "c": 12.203}, "sites": [["Ta", "4g", 0, 0.2451, 0], ["Ta", "8l", 0, 0.2528, 0.334], ["Ru", "2b", 0, 0.5, 0.5], ["Rh", "2c", 0.5, 0.5, 0], ["Rh", "4i", 0, 0, 0.1712], ["Rh", "4j", 0.5, 0, 0.3353]], "relaxed_in": "r²SCAN", "starting_structure": "a calculated one from the Alexandria database"}, "values": {"unscreened_plasma_energy_of_free_electrons_eV": 6.09, "least_unscreened_plasma_energy_over_polarisations_eV": 5.41, "polarisation_of_plasmon_and_onset": "along a", "lowest_plasmon_eV": 10.14, "interband_onset_eV": null, "reflectance_percent": {"450 nm": 57, "550 nm": 57, "633 nm": 51, "650 nm": 50}, "permittivity_at_633_nm": {"ε1": 8.7, "ε2": 23}, "dip_in_reflectance": {"wavelength_nm": 720, "reflectance_percent": 48}, "interband_ε2": {"0.5 eV": 64, "0.75 eV": 28, "1 eV": 17, "1.25 eV": 15, "1.5 eV": 15, "2 eV": 23, "3 eV": 21, "5 eV": 12}, "colour_CIELAB": {"L*": 79, "a*": -4, "b*": -2, "C*": 4}, "sunlight_absorbed_by_an_opaque_piece_percent": 36, "daylight_through_a_10_nm_film_percent": 15, "width_of_hyperbolic_range_eV": 0.0, "absorption_of_a_small_sphere_in_water_um2_per_um3": {"400 to 700 nm": 10, "700 to 1350 nm": 6.4}, "mean_interband_ε2_from_800_to_2500_nm": 24}, "ground_state": {"method": "r²SCAN", "program": "dft", "energy_above_hull_meV_per_atom": 46, "magnetic_order": "none"}, "notes_on_the_results": {"notes": ["The free electrons' plasma energy is 6.09 eV (6.6 along a, 5.4 along b and 6.2 along c). The plasmon is given for light polarised along a, where the crystal conducts best. That polarisation's ε₁ first rises through zero at 1.56 eV, but with an ε₂ of 20 that is too damped to count as a plasmon. The lowest zero that is sharp, or has little loss, is the plasmon at 10.14 eV.", "Up to 8 eV, the mean ε₂ of the transitions between bands has a local peak of 30 at 2.3 eV. For light polarised along a, the ε₂ of the transitions between bands is already over 1 at 0.3 eV, the lowest energy that is looked at, so no onset is given. A clear window, in which it stays under 1 just above the plasmon, is looked for only where the plasmon lies under 5 eV.", "At 633 nm, depending on the polarisation, it reflects 54% along a, 45% along b and 54% along c, a contrast of 9 points.", "Between 0.5 and 5 eV, a small sphere of it in water absorbs with its most prominent peak at 1.53 eV, where its cross-section for each volume is 11 μm² per μm³ and ε is −3.6 + 11i for the polarisation that absorbs most. By 5 eV that cross-section has risen further, to 46. The sphere's plasmon needs ε₁ near −3.5 and a small ε₂.", "From 3.30 eV to 4.75 eV, ε₁ is negative for one polarisation and positive for another, and that is the widest of several such stretches. But to count as hyperbolic it has to be larger in size than ε₂ in both, and no such range is 0.05 eV wide. Within that stretch it comes nearest at 3.76 eV, where ε is −5.9 + 14i along a, 4.3 + 13i along b and −6.5 + 13i along c."]}, "run_times": {"this_property": ["r²SCAN single point with independent-particle optics (12 atoms, 324 k-points, 162-point k-mesh for the optics, 209 bands, k·p interpolation between the k-points): 5.7 min on 4 vCPUs (AMD EPYC)."]}}